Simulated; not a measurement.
{"formula": "Ni2FeGeO6", "space_group": "P1", "property": "band gap and magnetic moments under pressure", "method": {"name": "r²SCAN+U (U = 2.4 eV on Ni and 2.5 eV on Fe), from cells of slightly less and more volume with the shape and atoms relaxed, at 0 K", "program": "dft", "known_error": "In our tests of r²SCAN on nine mostly stiff crystals without moments, the gap's dE/d ln V was on average 1.0 eV from the measured one and its dE/dP 7 meV per GPa, though a soft crystal's error per GPa can be many times that, and those tests say nothing of a magnet's slopes."}, "notes": ["The remaining notes are on the crystal's structure and ground state.", "In our tests on oxides, the gap in r²SCAN with a U missed measured ones by 0.5 eV on average, and was about as often too wide as too narrow.", "r²SCAN+U can choose the wrong magnetic order, or give one to a crystal that really has none."], "caution": "Some of these results are doubtful; see the notes after them.", "values": {"gap_slope_with_pressure_meV_per_GPa": 1.1, "gap_slope_with_log_volume_eV": -0.23, "least_direct_gap_slope_with_log_volume_eV": -0.39, "log_moment_slope_with_log_volume": 0.22, "hydrostatic_bulk_modulus_GPa": 213}, "structure": {"cell": {"a": 4.903, "b": 4.94, "c": 5.297, "alpha": 62.76, "beta": 89.77, "gamma": 61.31}, "sites": [["Ni", "1a", 0, 0, 0], ["Ni", "1a", 0.4908, 0.0209, 0.4693], ["Fe", "1a", 0.2074, 0.5914, 0.6063], ["Ge", "1a", 0.6923, 0.6103, 0.0765], ["O", "1a", 0.0664, 0.1421, 0.2629], ["O", "1a", 0.2937, 0.1032, 0.7978], ["O", "1a", 0.4214, 0.5109, 0.2845], ["O", "1a", 0.5954, 0.512, 0.7916], ["O", "1a", 0.798, 0.797, 0.2692], ["O", "1a", 0.9008, 0.8094, 0.7978]], "relaxed_in": "r²SCAN+U (U = 2.4 eV on Ni and 2.5 eV on Fe)", "starting_structure": "a calculated one from the Alexandria database"}, "ground_state": {"method": "r²SCAN+U", "program": "dft", "energy_above_hull_meV_per_atom": 69, "band_gap_eV": 0.68, "magnetic_order": "antiferromagnetic"}, "notes_on_the_results": {"notes": ["With 2% less and more volume (steps of 0.02 in ln V), and the shape and atoms relaxed, in the same magnetic order, the pressure changes by +4.46 and −4.04 GPa, which is a bulk modulus of 213 GPa. Each 1% of volume changes a by 0.29%, b by 0.31% and c by 0.33%, and the angles too.", "The r²SCAN+U gap changes by +4 meV when squeezed and by −5 meV when stretched, so dE/d ln V is −0.23 eV and dE/dP is 1.1 meV per GPa.", "The least direct gap changes by +8 meV when squeezed and by −8 meV when stretched, so its dE/d ln V is −0.39 eV and its dE/dP is 1.8 meV per GPa.", "The integral of the spin density's size, which is 0.78 μB per atom, changes by −0.44% when squeezed and by +0.46% when stretched, so d ln m/d ln V is 0.22.", "A slope of under 1 eV in the volume is within the method's error, so even its sign is unsure."]}, "run_times": {"this_property": ["r²SCAN+U relaxation in a fixed cell, 9 runs (20 atoms, 200 k-points, spin-polarised): from 54 s (2 steps) to 2.5 min (6 steps) on 16 vCPUs, summing to 14 min.", "r²SCAN+U single point with band energies, 3 runs (20 atoms, 200 k-points, bands at 75 k-points, spin-polarised): 37 to 46 s each on 16 vCPUs (AMD EPYC), summing to 2.1 min.", "Together these used 4.2 vCPU-hours."]}}